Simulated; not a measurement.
{"formula": "Sc6TiIn5", "space_group": "Cmmm", "property": "orbital make-up of the electronic states", "method": {"name": "r²SCAN, with Löwdin's projections of the states", "program": "our DFT code", "known_error": "In our tests on 61 crystals, our DFT code and VASP agreed within 0.05 eV on a centre and 1 point on a share nine times in ten, but another choice of orbitals often changes a share by 10 to 60% of itself, and typically moves a centre by 0.1 eV, or by 0.3 for an early metal's d and 0.7 for a metal's p."}, "notes": ["Our DFT code projects the states on free atoms' orbitals, made orthogonal by Löwdin's method, and our own script averages over energy, so counts and shares are approximate.", "A shell's centre is the mean energy of the middle 80% of its filled states, over all its element's atoms, and its marks are the means around their 10% and 90% points. Its count includes its share of the bonds, so a formally empty shell has one too.", "Energies are from the Fermi level, and states are counted down to −17 eV. A shell may have gaps between its marks, so its centre is a mean and needn't be a level. Weight in a distant band can pull a mark far out, and the centre too.", "Densities of states are of both spins, and are converged to about 5%, except beside narrow peaks and in dips. Those at the Fermi level are averaged over about 0.1 eV, so beside a steep edge they take in its tail.", "The rest of the states lies in shells that aren't named, such as most elements' outer s, or in no orbital, as between the atoms. Most metals' empty p shells aren't projected on, so their neighbours' counts and shares take in part of that weight.", "The d shell of Sc is wide enough to take in part of the neighbours' states, so its weight in the filled states and at the Fermi level can be too high.", "These states are calculated without spin–orbit coupling, which would split In 5p.", "The remaining notes are on the crystal's structure and ground state.", "r²SCAN can give a metal moments that are too large, or that the real one lacks, and can choose the wrong order."], "values": {"filled_shells": {"Sc 3d": {"electrons_per_atom": 1.9, "centre_eV": -1.51, "lower_mark_eV": -4.6, "upper_mark_eV": -0.2}, "Ti 3d": {"electrons_per_atom": 2.9, "centre_eV": -1.09, "lower_mark_eV": -2.4, "upper_mark_eV": -0.6}, "In 5s": {"electrons_per_atom": 1.2, "centre_eV": -6.0, "lower_mark_eV": -7.7, "upper_mark_eV": -3.2}, "In 5p": {"electrons_per_atom": 2.5, "centre_eV": -2.38, "lower_mark_eV": -5.5, "upper_mark_eV": -0.8}}, "states_at_the_fermi_level_per_eV_per_atom": 0.56, "mean_states_per_eV_per_atom_in_ranges_from_the_fermi_level": {"−1.5 to 0 eV": 0.71, "−0.3 to 0 eV": 0.56, "0 to 0.3 eV": 0.51, "0 to 1.5 eV": 1.05}, "shares_at_the_fermi_level_percent": {"Sc 3d": 75, "In 5p": 12, "Ti 3d": 5, "In 5s": 1, "the rest": 6}, "states_at_the_fermi_level_per_eV_per_atom_of_its_element": {"Sc 3d": 0.84, "Ti 3d": 0.36, "In 5s": 0.013, "In 5p": 0.17}}, "structure": {"cell": {"a": 4.997, "b": 15.077, "c": 7.055}, "sites": [["Sc", "4k", 0, 0, 0.2571], ["Sc", "8n", 0, 0.3326, 0.2438], ["Ti", "2b", 0.5, 0, 0], ["In", "2c", 0.5, 0, 0.5], ["In", "4i", 0, 0.155, 0], ["In", "4j", 0, 0.1687, 0.5]], "relaxed_in": "r²SCAN", "starting_structure": "a calculated one from the Alexandria database"}, "ground_state": {"method": "r²SCAN", "program": "our DFT code", "energy_above_hull_meV_per_atom": 3, "magnetic_order": "ferromagnetic"}, "notes_on_the_results": {"notes": ["Within 1.5 eV of the Fermi level the density of states, per eV and atom and averaged over about 0.1 eV, is highest (1.45) at +1.25 eV. Within 1.5 eV of the Fermi level it is lowest (0.41) at +0.30 eV."]}, "run_times": {"this_property": ["Our DFT code, r²SCAN single point with density of states (12 atoms, 320 k-points, 1,960-point k-mesh for the density of states, spin-polarised): 89 s on 16 vCPUs (AMD EPYC)."]}}